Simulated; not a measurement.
{"formula": "Mg2CuN", "space_group": "Cmcm", "property": "band gap", "method": {"name": "HSE06, without phonons or spin–orbit coupling", "program": "dft", "known_error": "In our tests HSE06 closed several narrow gaps, of up to 0.3 eV, and an optical one of 0.75 eV. A zero can also be false where the real crystal has a lower symmetry."}, "notes": ["The calculation keeps the crystal's symmetry, so it could miss a gap that needs orbitals or charges to order, or atoms to pair."], "structure": {"cell": {"a": 3.148, "b": 16.366, "c": 4.182}, "sites": [["Mg", "4c", 0, 0.1072, 0.25], ["Mg", "4c", 0, 0.2803, 0.25], ["Cu", "4c", 0, 0.4662, 0.25], ["N", "4c", 0, 0.6925, 0.25]], "relaxed_in": "r²SCAN", "starting_structure": "a guess, made by putting other elements into a known structure and scaling its cell"}, "values": {"band_gap_eV": 0.0}, "ground_state": {"method": "r²SCAN", "program": "dft", "energy_above_hull_meV_per_atom": 214, "band_gap_eV": 0.0, "magnetic_order": "none"}, "run_times": {"this_property": ["HSE06 single point with band energies (8 atoms, 189 k-points, bands at 10 k-points): 16 s on 16 vCPUs (AMD EPYC).", "HSE06 single point (8 atoms, 189 k-points): 11 s on 16 vCPUs (AMD EPYC).", "Together these used 7.2 vCPU-minutes."]}}